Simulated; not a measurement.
{"material": "amorphous Al₅₁Ti₄₉ oxide", "nominal_atomic_percent": {"Al": 18.58, "O": 63.57, "Ti": 17.85}, "how_its_cells_were_made": "The learned potential PET-MAD-S 1.6 cooled 6 melts of about 97 atoms (starting temperature 3000 to 3700 K) at 66 to 82 K/ps, with its pressure corrected to DFT's, to 45% of their starting temperature, and then to 300 K in a few ps. VASP, in r²SCAN+rVV10 without spin, then relaxed each glass's atoms and volume at 0 K. Springs kept the hot anions from pairing. So fast a quench leaves more disorder than a real glass has, and the composition may really crystallise or unmix.", "cell": "Number 2 of 6. One cell's values scatter about the glass's.", "atoms_in_the_cell": {"Al": 18, "O": 61, "Ti": 17}, "structure": {"method": "A learned potential's quench, last relaxed in r²SCAN+rVV10 by our DFT code.", "cubic_cell_side_angstrom": 10.353, "positions_angstrom": {"Al": [[8.48, 5.09, 10.26], [1.39, 5.93, 7.59], [5.28, 4.0, 5.27], [2.53, 9.35, 1.06], [4.17, 1.52, 5.49], [1.65, 2.09, 1.35], [10.19, 1.05, 6.45], [3.28, 6.4, 1.47], [0.95, 4.86, 10.15], [7.07, 0.53, 6.3], [4.79, 2.34, 8.06], [3.72, 1.16, 10.23], [1.66, 2.72, 8.66], [6.36, 6.07, 1.11], [0.31, 8.12, 9.83], [9.9, 2.22, 3.21], [4.92, 8.92, 6.4], [8.89, 2.62, 8.19]], "O": [[9.0, 8.64, 9.37], [3.52, 7.17, 3.02], [4.66, 5.35, 1.14], [9.36, 8.49, 6.63], [0.27, 2.24, 7.69], [7.22, 0.86, 4.56], [3.15, 7.74, 0.37], [9.88, 4.93, 0.93], [8.57, 0.88, 7.14], [6.67, 9.12, 6.48], [4.21, 9.88, 0.18], [10.18, 1.45, 4.77], [5.79, 7.73, 0.74], [1.45, 5.71, 4.1], [8.03, 3.45, 6.84], [6.53, 8.94, 9.05], [8.72, 8.95, 4.06], [10.27, 5.67, 6.61], [4.25, 10.08, 5.23], [5.18, 2.36, 4.32], [1.03, 3.19, 2.63], [5.48, 1.81, 9.8], [6.92, 4.05, 4.43], [6.82, 10.26, 1.05], [1.28, 0.02, 6.28], [8.31, 1.94, 9.7], [9.24, 3.98, 3.4], [5.8, 5.18, 6.54], [1.88, 4.49, 8.57], [0.73, 6.51, 9.25], [8.71, 9.06, 1.68], [7.97, 6.72, 0.4], [3.15, 1.74, 8.59], [4.66, 6.71, 8.69], [1.43, 7.59, 6.68], [3.9, 9.06, 7.82], [0.81, 8.62, 4.24], [4.31, 7.66, 5.31], [6.84, 6.13, 2.78], [6.86, 4.49, 0.3], [4.75, 3.94, 8.97], [9.66, 6.59, 3.12], [2.91, 9.74, 2.83], [8.35, 6.31, 5.37], [4.16, 4.85, 4.22], [2.93, 5.67, 6.6], [0.66, 0.85, 2.55], [8.3, 1.57, 2.45], [4.2, 3.13, 6.5], [0.84, 8.46, 1.18], [5.97, 9.11, 3.25], [1.88, 5.39, 1.3], [6.08, 2.66, 1.83], [7.68, 6.6, 7.98], [1.02, 2.98, 10.29], [3.5, 2.66, 0.97], [1.29, 9.26, 8.94], [2.11, 0.62, 0.5], [9.13, 4.42, 8.77], [5.57, 1.19, 6.93], [2.6, 1.58, 4.61]], "Ti": [[0.54, 4.97, 2.65], [4.27, 8.79, 3.71], [4.72, 8.33, 9.65], [6.81, 2.46, 3.54], [8.09, 5.46, 3.77], [2.06, 9.15, 7.39], [7.61, 9.93, 3.09], [10.08, 8.32, 2.74], [8.45, 5.18, 7.01], [10.11, 7.38, 5.51], [3.15, 6.14, 4.72], [7.53, 8.55, 0.29], [5.0, 3.64, 0.5], [1.5, 0.32, 4.14], [4.43, 5.27, 7.67], [7.13, 1.58, 0.59], [7.9, 8.33, 7.8]]}}, "density": {"method": "The volume that VASP's r²SCAN+rVV10 gave after the learned potential's quench.", "known_error": "It was 4% from the measured density (root mean square) in 45 oxide glasses and dense films.", "g_per_cm3": 3.41}, "thermal_conductivity": {"method": "Calculated by the harmonic theory of Allen and Feldman, in r²SCAN+rVV10 without spin, by our plane-wave PAW DFT code. That relaxed the cell's atoms again at its volume, to 0.003 eV/Å, and found its force constants by perturbation theory, at 500 eV and Γ. They were interpolated to 4×4×4 wavevectors, with the long-ranged forces of the Born charges. A mode's diffusivity sums its couplings to the others by the heat flux, and we gave that sum's delta function a Gaussian's standard deviation of 1.4 meV, which is four spacings of the lower half of the modes. The modes have Bose–Einstein statistics, and the structure is frozen at every temperature. Anharmonicity, the long free paths of sound waves, any electrons' heat and a film's interfaces are left out.", "known_error": "It usually reads low, and it failed its check on films. For about 55 bulk oxide glasses at room temperature, it gave a median 0.8 of the measured value, and 0.65 to 1.1 for eight in ten. About a quarter of those were measured as diffusivities, which we multiplied by our own heat capacities. For 19 oxide and nitride films the median was 0.8 too, but that range was 0.5 to 1.6, and it predicted the changes between one laboratory's films no better than assuming none. In–Zn and In–Ga–Zn oxides read 0.45 to 0.75, and no oxide of Hf or Zr could be checked. Other temperatures are nearly unchecked, and the cold values can be much lower still, as Si₃N₄'s was at 100 K.", "at_300_k_w_per_m_k": 1.22, "along_x_y_and_z_at_300_k_w_per_m_k": [1.18, 1.17, 1.3], "by_temperature_w_per_m_k": {"100 K": 0.512, "150 K": 0.771, "200 K": 0.965, "250 K": 1.11, "300 K": 1.22, "400 K": 1.35, "500 K": 1.43, "600 K": 1.48}}, "dielectric_response": {"method": "Perturbation theory in r²SCAN+rVV10 by our DFT code, on a shifted 2×2×2 mesh, with the ions' part from the harmonic modes at Γ. One soft mode can dominate that part in a cell.", "known_error": "These weren't themselves checked against measurements. In 356 oxide cells both constants were a median 2% above those of a method in VASP, whose static constant erred by about 25% against measured oxides. That one was 1.6 to 1.8 times too high for five of nine films with much La or Zr, and only 0.4 to 0.6 of the four highest measured constants, those of Nb₂O₅, SrTa₂O₆, LaLuO₃ and a bismuth borate.", "electronic_dielectric_constant": 3.93, "static_dielectric_constant": 13.5, "mean_born_charges_e": {"Al": 3.04, "O": -2.18, "Ti": 4.59}}, "run_times": ["r²SCAN+rVV10 relaxation, perturbation theory with a field and Allen–Feldman sums in our DFT code (96 atoms): 398 s on 16 vCPUs (AMD EPYC)."]}